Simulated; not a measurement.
{"formula": "Rb2NaMg2H7", "space_group": "I4/mmm", "property": "orbital make-up of the electronic states", "method": {"name": "r²SCAN, with Löwdin's projections of the states", "program": "our DFT code", "known_error": "In our tests on 61 crystals, our DFT code and VASP agreed within 0.05 eV on a centre and 1 point on a share nine times in ten, but another choice of orbitals often changes a share by 10 to 60% of itself, and typically moves a centre by 0.1 eV, or by 0.3 for an early metal's d and 0.7 for a metal's p."}, "notes": ["Our DFT code projects the states on free atoms' orbitals, made orthogonal by Löwdin's method, and our own script averages over energy, so counts and shares are approximate.", "A shell's centre is the mean energy of the middle 80% of its filled states, over all its element's atoms, and its marks are the means around their 10% and 90% points. Its count includes its share of the bonds, so a formally empty shell has one too.", "Energies are from the valence-band top, and states are counted down to −12 eV, or −17 for Rb 4p. A shell may have gaps between its marks, so its centre is a mean and needn't be a level. Weight in a distant band can pull a mark far out, and the centre too.", "The shares of the highest filled and the lowest empty state are means over any states that are degenerate with them. Those within 0.3 eV can differ, since a flatter band nearby can outweigh that state.", "These states are calculated without spin–orbit coupling, which would split Rb 4p.", "The remaining notes are on the crystal's structure and ground state.", "The gap in r²SCAN is typically 20 to 30% too narrow, by our tests."], "caution": "Some of these results are doubtful; see the notes after them.", "structure": {"cell": {"a": 4.02, "c": 21.832}, "sites": [["Rb", "4e", 0, 0, 0.1811], ["Na", "2a", 0, 0, 0], ["Mg", "4e", 0, 0, 0.414], ["H", "2b", 0, 0, 0.5], ["H", "4e", 0, 0, 0.3226], ["H", "8g", 0, 0.5, 0.0849]], "relaxed_in": "r²SCAN", "starting_structure": "a calculated one from the Alexandria database"}, "values": {"filled_shells": {"Rb 4p": {"electrons_per_atom": 6.0, "centre_eV": -10.51, "lower_mark_eV": -10.8, "upper_mark_eV": -10.3}, "H 1s": {"electrons_per_atom": 1.7, "centre_eV": -1.65, "lower_mark_eV": -3.8, "upper_mark_eV": -0.4}}, "shares_within_0.3_eV_of_the_valence_band_top_percent": {"H 1s": 95, "the rest": 5}, "shares_within_0.3_eV_of_the_conduction_band_bottom_percent": {"H 1s": 3, "the rest": 97}, "shares_of_the_highest_filled_state_percent": {"H 1s": 97, "the rest": 3}, "shares_of_the_lowest_empty_state_percent": {"H 1s": 2, "the rest": 98}}, "ground_state": {"method": "r²SCAN", "program": "our DFT code", "energy_above_hull_meV_per_atom": 29, "magnetic_order": "none"}, "notes_on_the_results": {"notes": ["The highest energy at which Rb 4p holds most of the states is −10.19 eV, and the next band begins 4.85 eV above that.", "The rest of the states lies in shells that aren't named, such as most elements' outer s, or in no orbital, as between the atoms. At the conduction-band bottom it is so large that the named shells are a poor description. Most metals' empty p shells aren't projected on, so their neighbours' counts and shares take in part of that weight."]}, "run_times": {"this_property": ["Our DFT code, r²SCAN single point with density of states (12 atoms, 7×7×7 k-mesh, 14×14×14 k-mesh for the density of states): 19 s on 16 vCPUs (Intel Xeon)."]}}